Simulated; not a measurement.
{"formula": "Sc4RhGe8", "space_group": "Pmm2", "property": "relaxed structure and formation energy", "method": {"name": "r²SCAN", "program": "dft", "known_error": "On alloys and other crystals with few anions or none in our tests, it missed measured formation enthalpies by 0.05 eV per atom and volumes by 1.5% on average. Its competing phases and elements may have used any of our builds. Put on one zero, their energies agreed within 0.13 meV per atom in nine of ten, but about one magnetic run in fifty ended in another state."}, "notes": ["The hull is built from a list of measured and predicted phases of these elements, in the same method. Most of those were relaxed by a learned potential and then loosely by DFT, which in a few left the potential's cell as it was.", "In our tests the cohesive energies of 22 transition metals missed by 0.4 eV per atom on average, and a compound carries its elements' errors in proportion.", "The states at the Fermi level are averaged over about 0.1 eV.", "A label such as Sc1 counts that element's sites, in the structure's order.", "The formation energy is relative to hcp Sc (ferromagnetic in r²SCAN, unlike the real metal; the moments lower that metal by about 40 meV per Sc atom), fcc Rh and diamond Ge.", "Our list of phases has no other structure of this formula, so none was compared."], "values": {"formation_energy_eV_per_atom": -0.572, "energy_above_hull_meV_per_atom": 85, "cohesive_energy_eV_per_atom": 4.62, "band_gap_eV": 0.0, "states_at_fermi_level_per_eV_per_atom": 0.37, "unenhanced_sommerfeld_coefficient_mJ_per_K2_per_mol_of_atoms": 0.87, "density_g_per_cm3": 6.06, "volume_Å3_per_atom": 18.22, "magnetic_order": "none", "dimensions_of_bonding": 3, "is_polar": true, "nearest_neighbours_Å": {"Rh–Ge": 2.37, "Ge–Ge": 2.52, "Sc–Ge": 2.79}, "neighbours": {"Sc1": "10 Ge at 2.79 to 3.16 Å, 1 Rh at 3.49 Å and 2 Sc at 3.69 Å", "Sc2": "10 Ge at 2.82 to 2.99 Å", "Sc3": "10 Ge at 2.83 to 3.06 Å and 2 Sc at 3.69 Å", "Sc4": "10 Ge (4 at 2.93 and 6 at 3.30 to 3.43 Å) and 4 Rh at 3.06 Å", "Rh": "5 Ge (1 at 2.37, 2 at 2.42 and 2 at 2.43 Å) and 4 Sc at 3.06 Å", "Ge1 and Ge8": "4 Ge at 2.75 Å and 4 Sc at 2.92 to 2.95 Å", "Ge2": "1 Rh at 2.37 Å, 2 Ge at 2.52 Å and 6 Sc (4 at 2.93 and 2 at 2.99 Å)", "Ge3 and Ge7": "2 Ge at 2.55 Å (98° apart) and 6 Sc at 2.83 to 3.16 Å", "Ge4 and Ge6": "2 Rh at 2.42 to 2.43 Å (105 to 108° apart), 4 Ge at 2.75 Å and 4 Sc (2 at 2.79 to 2.85 and 2 at 3.37 to 3.43 Å)", "Ge5": "2 Ge at 2.52 Å (100° apart) and 6 Sc (4 at 2.82 and 2 at 3.30 Å)"}, "shortest_distances_of_other_pairs_Å": {"Rh–Rh": 3.85}, "lowest_mixture_of_other_formulas": [{"formula": "ScGe", "space_group": "Cmcm", "share_of_atoms": 0.462, "formation_energy_eV_per_atom": -0.895, "structure_is_from": "the Materials Project"}, {"formula": "ScRhGe2", "space_group": "Pbam", "share_of_atoms": 0.308, "formation_energy_eV_per_atom": -0.793, "structure_is_from": "Alexandria"}, {"formula": "Ge", "share_of_atoms": 0.231}], "energy_above_that_mixture_meV_per_atom": 85}, "structure": {"cell": {"a": 3.852, "b": 3.928, "c": 15.657}, "sites": [["Sc", "1a", 0, 0, 0], ["Sc", "1b", 0, 0.5, 0.482], ["Sc", "1c", 0.5, 0, 0.2011], ["Sc", "1d", 0.5, 0.5, 0.6911], ["Rh", "1a", 0, 0, 0.777], ["Ge", "1a", 0, 0, 0.3426], ["Ge", "1a", 0, 0, 0.6259], ["Ge", "1b", 0, 0.5, 0.1581], ["Ge", "1b", 0, 0.5, 0.8681], ["Ge", "1c", 0.5, 0, 0.522], ["Ge", "1c", 0.5, 0, 0.8707], ["Ge", "1d", 0.5, 0.5, 0.0512], ["Ge", "1d", 0.5, 0.5, 0.3389]], "relaxed_in": "r²SCAN", "before_relaxation": {"source": "a guess, made by putting other elements into a known structure and scaling its cell", "space_group": "Pmm2", "cell": {"a": 3.929, "b": 3.986, "c": 15.251}, "sites": [["Sc", "1a", 0, 0, 0], ["Sc", "1b", 0, 0.5, 0.4904], ["Sc", "1c", 0.5, 0, 0.1997], ["Sc", "1d", 0.5, 0.5, 0.7004], ["Rh", "1a", 0, 0, 0.786], ["Ge", "1a", 0, 0, 0.3458], ["Ge", "1a", 0, 0, 0.6371], ["Ge", "1b", 0, 0.5, 0.1603], ["Ge", "1b", 0, 0.5, 0.8628], ["Ge", "1c", 0.5, 0, 0.5261], ["Ge", "1c", 0.5, 0, 0.8642], ["Ge", "1d", 0.5, 0.5, 0.0441], ["Ge", "1d", 0.5, 0.5, 0.3436]]}}, "notes_on_the_results": {"notes": ["DFT reaches this structure both by itself and after a learned potential has taken the relaxation's first steps. No distortion of lower symmetry was looked for, except any that an order of spins or orbitals brings, so the crystal may be unstable against one.", "No lower state came from starting with parallel or opposed spins."]}, "run_times": {"relaxation_and_ground_state": ["The learned potential PET-MAD, first guess at the structure, which DFT may not use (13 atoms): 11 s on 4 vCPUs (Intel Xeon).", "r²SCAN single point, 5 runs (13 atoms): from 27 s (40 k-points, spin-polarised) to 44 s (192 k-points, light settings) on 4 vCPUs (Intel Xeon), summing to 2.9 min.", "r²SCAN single point, 9 runs: from 9 s (13 atoms, 160 k-points, spin-polarised, light settings) to 85 s (26 atoms, 96 k-points, spin-polarised, light settings) on 16 vCPUs, summing to 4.8 min.", "r²SCAN relaxation (13 atoms, 160 k-points, 6 steps): 22 s on 16 vCPUs (AMD EPYC).", "r²SCAN relaxation (13 atoms, 64 k-points, 6 steps): 49 s on 4 vCPUs (Intel Xeon).", "r²SCAN single point with band energies (13 atoms, 196 k-points, bands at 190 k-points): 23 s on 16 vCPUs (AMD EPYC).", "Together these used 1.7 vCPU-hours."]}}